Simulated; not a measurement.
{"material": "amorphous C₅₀H₅₀ at 2.273 g/cm³", "nominal_atomic_percent": {"C": 50.0, "H": 50.0}, "how_its_cells_were_made": "Learned potentials (NEPs) cooled 6 melts of about 152 atoms (starting temperature 4000 K) at 8.8 K/ps, at the stated density. Of several coolings of each, the amorphous one of lowest energy was annealed by the learned potential PET-MAD. The amorphous ones were 6 from NEP89. VASP, in r²SCAN+rVV10 without spin, then relaxed each glass's atoms at 0 K. Springs hindered gas molecules from forming while it was hot. The density is an input. So fast a quench leaves far more dangling bonds than a real film has, and the composition may really crystallise or unmix.", "cell": "Number 2 of 6. One cell's values scatter about the glass's.", "atoms_in_the_cell": {"C": 76, "H": 76}, "structure": {"method": "A learned potential's quench, last relaxed in r²SCAN+rVV10 by our DFT code.", "cubic_cell_side_angstrom": 8.975, "positions_angstrom": {"C": [[8.67, 4.63, 6.08], [4.83, 8.9, 4.51], [3.31, 6.44, 5.57], [6.96, 3.76, 0.24], [8.4, 0.62, 7.52], [0.4, 6.12, 8.52], [7.12, 5.34, 2.16], [1.98, 6.47, 1.38], [8.19, 0.24, 1.84], [4.69, 8.0, 3.4], [6.03, 5.86, 4.37], [8.27, 8.38, 8.38], [4.04, 7.27, 8.32], [2.77, 6.55, 8.01], [2.46, 6.25, 6.74], [2.66, 7.01, 4.33], [3.42, 2.21, 6.2], [0.28, 3.44, 6.67], [4.97, 1.22, 4.26], [0.96, 6.03, 2.33], [2.27, 1.37, 8.65], [6.81, 8.1, 8.5], [5.25, 5.32, 7.52], [4.47, 3.05, 1.42], [4.53, 2.34, 5.15], [7.63, 6.73, 6.65], [8.03, 7.25, 5.29], [7.98, 2.93, 2.18], [5.21, 6.62, 7.6], [2.12, 3.69, 4.4], [2.28, 0.49, 4.9], [8.46, 0.73, 4.44], [2.66, 2.78, 8.48], [2.55, 0.35, 7.57], [6.38, 7.42, 7.22], [5.66, 3.77, 3.43], [0.13, 0.53, 3.03], [6.04, 0.36, 8.77], [4.43, 3.56, 4.22], [2.76, 0.8, 0.96], [7.59, 5.25, 6.65], [6.66, 5.13, 0.73], [2.44, 1.1, 6.25], [2.39, 3.63, 0.8], [7.73, 1.98, 4.84], [1.69, 8.15, 4.57], [8.96, 8.59, 0.73], [5.61, 2.81, 2.29], [3.2, 3.76, 3.37], [0.99, 4.46, 3.98], [5.89, 5.2, 3.06], [0.6, 4.65, 2.48], [6.34, 4.5, 6.98], [3.61, 7.25, 3.21], [0.28, 2.53, 1.52], [3.39, 6.66, 1.83], [4.32, 7.31, 0.85], [7.68, 6.73, 2.34], [5.47, 1.44, 2.87], [3.25, 3.13, 7.27], [8.1, 4.34, 2.64], [1.77, 6.4, 0.04], [4.97, 0.67, 7.8], [0.25, 5.2, 4.89], [0.98, 3.8, 1.25], [1.01, 1.72, 2.55], [6.36, 3.34, 7.91], [6.79, 2.81, 1.36], [3.11, 2.98, 2.01], [2.49, 1.59, 2.19], [8.71, 6.44, 4.47], [3.88, 8.63, 7.62], [7.56, 8.56, 4.81], [0.89, 8.24, 3.26], [0.09, 6.92, 3.11], [8.81, 7.19, 7.61]], "H": [[1.53, 5.75, 6.53], [6.41, 0.93, 2.82], [0.39, 7.67, 1.06], [0.44, 4.3, 0.48], [0.31, 0.7, 5.13], [6.17, 6.91, 4.35], [3.53, 4.14, 7.08], [3.02, 1.08, 2.98], [3.83, 0.76, 0.84], [4.48, 4.79, 8.04], [6.72, 1.85, 0.92], [1.64, 8.21, 2.48], [1.68, 1.22, 4.4], [6.01, 4.1, 6.01], [7.91, 4.33, 3.69], [5.6, 5.29, 0.7], [6.94, 8.4, 3.93], [1.92, 2.67, 4.67], [6.48, 3.53, 4.08], [6.72, 1.17, 8.65], [0.08, 2.02, 0.6], [7.57, 2.0, 5.9], [8.02, 3.75, 0.02], [7.33, 8.65, 2.1], [7.83, 2.3, 3.01], [4.57, 4.03, 0.97], [6.91, 7.28, 2.83], [5.4, 2.6, 5.75], [4.46, 8.61, 5.46], [2.83, 4.59, 0.6], [7.56, 0.69, 6.86], [0.84, 0.21, 0.55], [5.18, 5.72, 4.99], [4.81, 0.89, 2.22], [6.9, 2.5, 7.49], [8.25, 2.89, 4.59], [4.55, 2.36, 0.59], [6.84, 5.38, 4.87], [5.29, 6.9, 1.06], [3.62, 5.45, 5.29], [6.76, 1.97, 4.41], [8.64, 3.04, 7.45], [0.51, 2.67, 5.96], [4.38, 4.35, 4.95], [2.49, 4.12, 5.32], [3.18, 0.56, 4.38], [1.06, 7.84, 5.38], [2.44, 8.75, 1.05], [1.19, 1.43, 8.65], [4.23, 6.93, 5.81], [5.06, 5.6, 2.52], [6.86, 8.96, 5.51], [3.24, 4.81, 3.11], [4.52, 1.59, 8.1], [5.44, 0.9, 6.84], [8.41, 1.52, 8.12], [1.77, 8.58, 7.63], [3.92, 8.28, 6.62], [0.97, 2.41, 3.38], [5.7, 0.39, 0.81], [0.65, 7.5, 6.97], [6.06, 8.16, 6.51], [0.42, 5.19, 7.98], [1.22, 3.73, 7.13], [6.65, 7.41, 0.32], [0.31, 0.6, 6.92], [3.71, 5.61, 1.85], [5.34, 3.02, 8.0], [7.79, 1.13, 1.47], [7.8, 7.11, 1.37], [1.51, 1.63, 6.43], [4.4, 8.33, 1.15], [7.09, 5.83, 0.05], [5.4, 8.1, 2.61], [2.03, 6.21, 3.99], [8.74, 5.97, 0.39]]}}, "density": {"method": "It's an input.", "g_per_cm3": 2.27}, "pressure": {"method": "The static pressure at that density, in r²SCAN+rVV10 by our DFT code.", "known_error": "It was within 1.5 GPa of VASP's in 19 films. It depends on the quench, and isn't a prediction of a deposited film's stress.", "caution": "Some of these results are doubtful; see the notes after them.", "gpa": 30.8, "notes_on_the_results": {"caution": ["At this density the quenched network is strongly compressed, so the values below aren't those of a film that is free of stress."]}}, "thermal_conductivity": {"method": "Calculated by the harmonic theory of Allen and Feldman, in r²SCAN+rVV10 without spin, by our plane-wave PAW DFT code. That relaxed the cell's atoms again at its volume, to 0.003 eV/Å, and found its force constants by perturbation theory, at 500 eV and the k-point (¼, ¼, ¼). They were interpolated to 4×4×4 wavevectors. The long-ranged forces of the Born charges are left out in this cell, where the filled and empty levels at that k-point, which may be a defect's, lie within 0.5 eV, and the levels there are smeared by 0.05 eV. A mode's diffusivity sums its couplings to the others by the heat flux, and we gave that sum's delta function a Gaussian's standard deviation of 2.6 meV, which is four spacings of the lower half of the modes. The modes have Bose–Einstein statistics, and the structure is frozen at every temperature. Anharmonicity, the long free paths of sound waves, any electrons' heat and a film's interfaces are left out.", "known_error": "It failed its check, and can read far too low. For 17 films of silicon nitride, silicon and carbon at room temperature, it gave a median 0.7 of the measured value, and 0.4 to 1.0 for eight in ten. It told them apart no better than one constant does. Hydrogenated silicon came out at a third of the measured value, and a bulk diamond-like carbon at under a tenth. Three carbon films read 0.8 to 1.5 at room temperature, and 0.4 to 0.9 at 100 K.", "cautions": ["Some of these results are doubtful; see the notes after them."], "at_300_k_w_per_m_k": 1.44, "along_x_y_and_z_at_300_k_w_per_m_k": [1.52, 1.27, 1.53], "by_temperature_w_per_m_k": {"100 K": 0.416, "150 K": 0.722, "200 K": 0.999, "250 K": 1.24, "300 K": 1.44, "400 K": 1.76, "500 K": 1.99, "600 K": 2.15}, "notes_on_the_results": {"cautions": ["In this cell, halving or doubling the Gaussian changes the value at 300 K by 11%.", "In this cell, halving or doubling the Gaussian changes the value at 100 K by 32%."]}}, "run_times": ["r²SCAN+rVV10 relaxation, perturbation theory and Allen–Feldman sums in our DFT code (152 atoms): 351 s on 16 vCPUs (AMD EPYC)."]}